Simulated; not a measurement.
{"formula": "C8H6BrIN2O3", "space_group": "P-1", "property": "band gap under pressure", "method": {"name": "r²SCAN+rVV10, from cells of slightly less and more volume with the shape and atoms relaxed, at 0 K", "program": "dft", "known_error": "In our tests of r²SCAN on nine mostly stiff crystals without moments, the gap's dE/d ln V was on average 1.0 eV from the measured one and its dE/dP 7 meV per GPa, though a soft crystal's error per GPa can be many times that."}, "notes": ["Its molecules, chains or layers are only weakly bound to one another, so the modulus, and any slope per GPa, is rough.", "The slopes leave out spin–orbit coupling, which can change them.", "The remaining notes are on the crystal's structure and ground state.", "In a crystal of molecules, the gap in r²SCAN+rVV10 was typically 35 to 45% narrower than by G₀W₀ in our tests."], "values": {"gap_slope_with_pressure_meV_per_GPa": -160, "gap_slope_with_log_volume_eV": 2.07, "least_direct_gap_slope_with_log_volume_eV": 2.07, "hydrostatic_bulk_modulus_GPa": 12.9}, "structure": {"cell": {"a": 4.756, "b": 7.396, "c": 15.383, "alpha": 96.68, "beta": 94.94, "gamma": 105.41}, "sites": [["C", "2i", 0.0368, 0.1148, 0.2154], ["C", "2i", 0.0481, 0.6461, 0.643], ["C", "2i", 0.069, 0.7519, 0.9574], ["C", "2i", 0.1063, 0.2233, 0.373], ["C", "2i", 0.1144, 0.7536, 0.8006], ["C", "2i", 0.147, 0.1035, 0.3006], ["C", "2i", 0.155, 0.633, 0.7284], ["C", "2i", 0.2298, 0.7384, 0.0436], ["H", "2i", 0.0658, 0.0169, 0.1614], ["H", "2i", 0.0747, 0.5484, 0.5882], ["H", "2i", 0.0715, 0.6923, 0.0892], ["H", "2i", 0.3722, 0.879, 0.0715], ["H", "2i", 0.4264, 0.7235, 0.8976], ["H", "2i", 0.3702, 0.6441, 0.0361], ["O", "2i", 0.1808, 0.2293, 0.0486], ["O", "2i", 0.3132, 0.8944, 0.3777], ["O", "2i", 0.4058, 0.9073, 0.2427], ["N", "2i", 0.2223, 0.7427, 0.8867], ["N", "2i", 0.3009, 0.9597, 0.3087], ["I", "2i", 0.3532, 0.4169, 0.7458], ["Br", "2i", 0.2751, 0.2353, 0.4893]], "relaxed_in": "r²SCAN+rVV10", "starting_structure": "a measured one from the Crystallography Open Database"}, "ground_state": {"method": "r²SCAN+rVV10", "program": "dft", "energy_above_hull_meV_per_atom": 420, "band_gap_eV": 2.03, "band_gap_with_spin_orbit_eV": 2.01, "magnetic_order": "none"}, "notes_on_the_results": {"notes": ["With 2% less and more volume (steps of 0.02 in ln V), and the shape and atoms relaxed, the pressure changes by +0.28 and −0.24 GPa, which is a bulk modulus of 12.9 GPa. Each 1% of volume changes a by 0.17%, b by 0.37% and c by 0.38%, and the angles too.", "The r²SCAN+rVV10 gap changes by −43 meV when squeezed and by +40 meV when stretched, so dE/d ln V is 2.07 eV and dE/dP is −159.5 meV per GPa.", "The gap stays direct, so the least direct gap has nearly the same slope.", "The remaining notes are on the crystal's structure and ground state.", "Its volume ends 6% smaller than in the measured structure from which it began. The calculation leaves out thermal and zero-point expansion."]}, "run_times": {"this_property": ["r²SCAN+rVV10 relaxation in a fixed cell, 11 runs (42 atoms, 96 k-points): from 46 s (1 step) to 2.8 min (10 steps) on 16 vCPUs (Intel Xeon), summing to 20 min.", "r²SCAN+rVV10 single point with band energies, 3 runs (42 atoms, 24 k-points, bands at 45 k-points): 17 to 24 s each on 16 vCPUs (Intel Xeon), summing to 60 s.", "Together these used 5.6 vCPU-hours."]}}